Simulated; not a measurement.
{"material": "amorphous Y₆₂Ta₃₂Al₆ oxide", "family": "amorphous high-κ oxides", "design": {"base": "Y", "second": "Ta", "second_percent": 32, "third": "Al", "third_percent": 6, "fourth": null, "fourth_percent": 0, "nitrogen": 0}, "nominal_atomic_percent": {"Al": 2.13, "O": 64.54, "Ta": 11.35, "Y": 21.99}, "method": "One cell of this glass, which learned potentials quenched from the melt and DFT then relaxed. One cell's values scatter about the glass's. Springs kept the hot anions from pairing. So fast a quench leaves more disorder than a real glass has, and the composition may really crystallise or unmix. VASP then calculated the cells in r²SCAN+rVV10 at one k-point, without spin. A cell counts as relaxed if no force is over 0.15 eV/Å. A learned potential proposes how the ions follow a strain or a field, and directions in which it slides are pinned. That can leave one cell's modulus a fifth too high. The moduli are Voigt's averages, an upper bound. Neighbours are counted within 1.32 times the cation's usual distance to its three nearest anions, and their means are over the cations. The mean bond length averages each kind of bond's median. The formation energy is from the elements' crystals and molecules, whose runs had their own cutoff and k-meshes, with no correction. The electrons' responses are plain r²SCAN's. The spectrum is of independent electrons on a finer mesh, with the empty bands raised by HSE06's shift. Tauc's line is fitted where α is 30,000 to 200,000 per cm, and no gap is given where it ends well below the cells' lowest transitions. The index is at 633 nm, from ε∞ in a finite field, with that spectrum's dispersion.", "check_against_measurements": {"summary": "Against measurements on dense films and bulk glasses of oxides and oxynitrides, this method's mean error, and its root-mean-square error in a change, were: density 1% low and 5% (45 cases); Young's modulus 18% low and 21% (29 cases); index 1% high and 3% (34 cases); dielectric constant κ 3% low and 37% (76 cases); Tauc gap 13% low and 23% (31 cases, and 1 with no value). Over amorphous materials of all sorts, they were 1% high and 2% for 50 bond lengths, and 1% high and 13% for 53 coordination numbers. No formation energy or thermal conductivity was compared.", "properties": {"density": {"bar": "met", "least_change_taken_as_resolved": "12%"}, "Young's modulus": {"bar": "missed, with an error in a change of 21% (23% among films), against a bar of 11% and 64% for predicting no change", "least_change_taken_as_resolved": "26%"}, "refractive index": {"bar": "missed, with an error in a change of 4.1% among films, against a bar of 3.5% and 19% for predicting no change", "least_change_taken_as_resolved": "7%"}, "dielectric constant κ": {"bar": "missed, with an error in a change of 37% (45% among films), against a bar of 15% and 90% for predicting no change", "least_change_taken_as_resolved": "57%"}, "Tauc gap": {"bar": "missed, with an error in a change of 23%, against a bar of 9% and 39% for predicting no change", "least_change_taken_as_resolved": "26%"}, "mean bond length": {"bar": "missed, with an error in a change of 2.7% among films, against a bar of 2% and 22% for predicting no change", "least_change_taken_as_resolved": "4%"}, "mean coordination number": {"bar": "missed, with an error in a change of 13% (15% among films), against a bar of 10% and 69% for predicting no change", "least_change_taken_as_resolved": "17%"}}}, "atoms_in_the_cell": {"Al": 2, "O": 62, "Ta": 11, "Y": 21}, "density_g_per_cm3": 6.516, "youngs_modulus_gpa": 124.86, "mean_coordination": 6.441, "mean_bond_length_angstrom": 2.204, "formation_energy_ev_per_atom": -3.585, "static_dielectric_constant": 18.476, "refractive_index": 2.048, "tauc_gap_ev": 5.133, "bulk_modulus_gpa": 109.023, "shear_modulus_gpa": 47.689, "electronic_dielectric_constant": 4.062, "hse06_gap_between_levels_at_gamma_ev": 4.724, "failures": [], "structure_from_the_learned_potential": {"cubic_cell_side_angstrom": 10.797, "positions_angstrom": {"Al": [[3.203, 2.283, 5.608], [6.841, 7.129, 7.345]], "O": [[2.335, 6.325, 8.79], [0.562, 5.409, 0.188], [5.087, 6.845, 7.896], [9.477, 7.494, 0.352], [1.179, 3.203, 8.614], [7.054, 0.564, 7.746], [4.362, 9.549, 4.565], [4.57, 4.5, 9.158], [9.225, 7.154, 3.106], [9.755, 4.595, 2.272], [8.435, 4.676, 10.538], [2.653, 0.753, 9.804], [6.046, 6.501, 10.385], [5.248, 8.55, 1.353], [4.132, 0.22, 2.32], [6.262, 6.137, 5.662], [6.046, 4.193, 0.857], [3.973, 8.404, 9.808], [4.119, 2.357, 7.172], [7.084, 10.632, 5.131], [2.865, 9.015, 7.113], [4.358, 1.217, 4.688], [3.497, 5.589, 6.132], [6.995, 3.1, 5.828], [6.582, 2.712, 9.361], [10.326, 5.483, 7.539], [0.807, 2.778, 1.005], [1.149, 6.18, 5.412], [0.947, 7.422, 2.068], [7.138, 5.246, 8.012], [10.337, 10.443, 0.875], [8.345, 9.987, 2.697], [7.391, 10.768, 0.012], [3.743, 6.858, 3.706], [9.253, 10.592, 8.847], [1.838, 9.986, 2.348], [1.12, 10.526, 8.086], [4.022, 4.632, 2.577], [8.81, 2.073, 0.154], [7.063, 5.14, 3.159], [1.663, 9.107, 10.313], [4.675, 10.603, 8.721], [6.533, 7.766, 3.546], [1.538, 4.787, 3.094], [8.305, 7.399, 6.181], [6.818, 1.743, 2.636], [9.23, 5.375, 5.101], [1.731, 9.273, 4.613], [6.072, 8.764, 6.668], [9.843, 2.63, 5.478], [3.622, 2.56, 0.715], [2.168, 0.644, 5.799], [3.532, 6.292, 0.549], [0.012, 8.186, 7.519], [2.119, 1.711, 3.308], [7.677, 8.215, 8.618], [10.336, 8.495, 5.177], [9.438, 1.752, 2.758], [4.144, 3.643, 4.744], [10.243, 10.78, 6.112], [9.286, 2.477, 8.35], [1.707, 3.295, 5.692]], "Ta": [[4.027, 6.418, 9.411], [8.789, 0.474, 1.414], [2.837, 9.861, 8.918], [10.313, 6.307, 1.512], [6.685, 4.703, 9.903], [3.019, 5.196, 4.22], [2.906, 10.735, 3.917], [0.913, 9.556, 6.341], [8.051, 1.222, 9.186], [7.69, 6.505, 4.272], [10.283, 6.723, 6.063]], "Y": [[2.921, 8.354, 1.209], [8.024, 1.624, 4.594], [4.702, 2.454, 2.728], [7.946, 3.569, 1.762], [1.966, 1.003, 1.049], [5.263, 0.039, 6.456], [5.429, 6.282, 1.934], [6.027, 9.871, 3.054], [0.272, 3.1, 3.61], [1.689, 4.885, 7.325], [10.628, 9.023, 3.086], [8.3, 9.593, 6.823], [4.356, 7.683, 5.79], [4.318, 2.141, 9.383], [2.415, 4.396, 1.052], [5.341, 4.306, 6.653], [8.683, 4.026, 6.803], [10.327, 8.872, 9.682], [6.159, 8.94, 10.032], [10.438, 3.561, 10.142], [0.461, 1.765, 7.061]]}}, "structure_relaxed_by_dft": {"cubic_cell_side_angstrom": 10.771, "positions_angstrom": {"Al": [[3.187, 2.282, 5.571], [6.834, 7.09, 7.334]], "O": [[2.318, 6.335, 8.768], [0.561, 5.417, 0.179], [5.081, 6.823, 7.88], [9.423, 7.496, 0.394], [1.216, 3.192, 8.619], [7.046, 0.564, 7.716], [4.358, 9.537, 4.56], [4.547, 4.494, 9.148], [9.217, 7.129, 3.13], [9.729, 4.586, 2.267], [8.408, 4.67, 10.515], [2.625, 0.765, 9.781], [6.023, 6.482, 10.365], [5.257, 8.537, 1.341], [4.106, 0.193, 2.298], [6.239, 6.124, 5.652], [6.022, 4.149, 0.86], [3.971, 8.399, 9.786], [4.079, 2.365, 7.146], [7.069, 10.586, 5.114], [2.858, 8.999, 7.098], [4.36, 1.224, 4.666], [3.491, 5.589, 6.113], [6.964, 3.072, 5.806], [6.568, 2.706, 9.319], [10.314, 5.445, 7.522], [0.791, 2.795, 1.013], [1.164, 6.149, 5.372], [0.958, 7.421, 2.068], [7.12, 5.235, 7.989], [10.312, 10.421, 0.877], [8.354, 9.958, 2.721], [7.369, 10.746, 0.004], [3.719, 6.872, 3.673], [9.238, 10.553, 8.827], [1.798, 9.985, 2.359], [1.112, 10.504, 8.069], [4.007, 4.629, 2.563], [8.798, 2.065, 0.148], [7.036, 5.106, 3.156], [1.661, 9.08, 10.3], [4.662, 10.597, 8.698], [6.517, 7.746, 3.526], [1.516, 4.804, 3.063], [8.29, 7.363, 6.153], [6.811, 1.678, 2.603], [9.213, 5.333, 5.082], [1.742, 9.222, 4.606], [6.068, 8.745, 6.679], [9.815, 2.617, 5.475], [3.607, 2.55, 0.713], [2.168, 0.637, 5.765], [3.517, 6.301, 0.561], [0.018, 8.148, 7.504], [2.137, 1.736, 3.301], [7.694, 8.167, 8.602], [10.321, 8.461, 5.176], [9.414, 1.764, 2.747], [4.111, 3.646, 4.724], [10.215, 10.75, 6.086], [9.283, 2.469, 8.324], [1.685, 3.281, 5.68]], "Ta": [[4.013, 6.422, 9.401], [8.752, 0.473, 1.415], [2.827, 9.846, 8.904], [10.295, 6.299, 1.524], [6.653, 4.677, 9.877], [2.994, 5.212, 4.2], [2.893, 10.703, 3.916], [0.911, 9.518, 6.328], [8.04, 1.216, 9.166], [7.666, 6.484, 4.264], [10.263, 6.683, 6.036]], "Y": [[2.936, 8.365, 1.243], [8.021, 1.597, 4.59], [4.692, 2.453, 2.705], [7.933, 3.549, 1.766], [1.94, 1.01, 1.049], [5.259, 0.057, 6.441], [5.427, 6.27, 1.922], [6.022, 9.861, 3.044], [0.275, 3.1, 3.598], [1.706, 4.868, 7.319], [10.588, 9.017, 3.08], [8.281, 9.557, 6.809], [4.352, 7.677, 5.786], [4.286, 2.137, 9.355], [2.411, 4.391, 1.032], [5.316, 4.291, 6.63], [8.653, 4.0, 6.788], [10.302, 8.827, 9.662], [6.16, 8.909, 9.994], [10.411, 3.576, 10.11], [0.463, 1.761, 7.052]]}}, "run_times": ["melt and quench on the learned potential PET-MAD-S 1.6 (with VASP's single points, to correct its pressure), 6 runs (96 to 102 atoms): 8,175 to 9,013 s each on 4 vCPUs (AMD EPYC).", "r²SCAN+rVV10 relaxation in VASP, 6 runs (96 to 102 atoms): 281 to 2,901 s each on 16 vCPUs (AMD EPYC, Intel Xeon).", "r²SCAN response to a field in VASP, 4 runs (96 to 102 atoms): 1,045 to 1,536 s each on 16 vCPUs (AMD EPYC, Intel Xeon).", "r²SCAN+rVV10 force constants in VASP, 4 runs (96 to 102 atoms): 455 to 804 s each on 16 vCPUs (AMD EPYC, Intel Xeon).", "r²SCAN+rVV10 elastic constants in VASP, 6 runs (96 to 102 atoms): 1,010 to 1,914 s each on 16 vCPUs (AMD EPYC).", "HSE06 levels in VASP, 4 runs (96 to 102 atoms): 233 to 530 s each on 16 vCPUs (AMD EPYC).", "r²SCAN optical spectrum in VASP, 4 runs (96 to 102 atoms): 833 to 900 s each on 16 vCPUs (AMD EPYC, Intel Xeon)."]}